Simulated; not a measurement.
{"formula": "Au4Zn4Sn", "space_group": "I4/m", "property": "Bader charges", "method": {"name": "r²SCAN, with Bader's analysis of the density", "program": "our DFT code", "known_error": "In our tests on over 100 crystals, our DFT code's and VASP's mean charges of an element differed by 0.01 e in the median, and by about 0.3 e at most, in perchlorates, where our DFT code's match a calculation with all the electrons."}, "notes": ["A Bader charge is not an oxidation state: in a salt it's usually smaller, and in an alloy it also counts how the atoms share the space.", "Our own script averages the atoms' charges, and gives any maximum of the density on a bond between two like atoms of a non-metal or metalloid to those atoms.", "Electrons between the atoms, as in an electride, count as an atom's unless the density has a maximum there.", "The values leave out spin–orbit coupling."], "structure": {"cell": {"a": 8.241, "c": 4.645}, "sites": [["Au", "8h", 0.2715, 0.3822, 0], ["Zn", "8h", 0.0681, 0.64, 0], ["Sn", "2a", 0, 0, 0]], "relaxed_in": "r²SCAN", "starting_structure": "a calculated one from the Alexandria database"}, "values": {"mean_charges_e": {"Au": -0.59, "Zn": 0.47, "Sn": 0.51}, "mean_basin_volumes_Å3": {"Au": 21.6, "Zn": 12.4, "Sn": 21.6}}, "ground_state": {"method": "r²SCAN", "program": "our DFT code", "energy_above_hull_meV_per_atom": 124, "magnetic_order": "none"}, "run_times": {"this_property": ["Our DFT code, r²SCAN single point with Bader charges (9 atoms, 648 k-points): 34 s on 4 vCPUs (Intel Xeon)."]}}